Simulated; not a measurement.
{"formula": "RhPtGe4", "space_group": "C2/c", "property": "plasma frequency and Fermi velocity", "method": {"name": "r²SCAN", "program": "The DFT code and BoltzTraP2 26.3.1", "known_error": "In our tests on 28 metals, its plasma frequencies missed the measured ones by 13% in the median and were mostly too high, most of all in the magnets Fe and FeSn, at 1.7 and 2.6 times the measured."}, "notes": ["BoltzTraP2 interpolated the bands from 788 irreducible k-points. The sums over the Fermi surface are at 300 K, without spin–orbit coupling. The plasma frequency is Drude's, unscreened. All electrons are taken to have one mean free path λ, which isn't calculated. Correlations that make electrons heavier are left out."], "structure": {"cell": {"a": 7.926, "b": 13.569, "c": 5.52, "beta": 134.06}, "sites": [["Rh", "4e", 0, 0.0481, 0.25], ["Pt", "4e", 0, 0.698, 0.25], ["Ge", "8f", 0.183, 0.4512, 0.7342], ["Ge", "8f", 0.1901, 0.1946, 0.6179]], "relaxed_in": "r²SCAN", "starting_structure": "a calculated one from the Alexandria database"}, "values": {"plasma_frequency_eV": 3.76, "rms_fermi_velocity_1e5_m_per_s": 5.49, "resistivity_times_mean_free_path_1e-16_ohm_m2": 19.9, "lowest_plasma_frequency_eV": 3.48, "highest_plasma_frequency_eV": 3.97, "resistivity_times_mean_free_path_along_best_axis_1e-16_ohm_m2": 17.4, "resistivity_times_mean_free_path_along_worst_axis_1e-16_ohm_m2": 24.2}, "ground_state": {"method": "r²SCAN", "program": "dft", "energy_above_hull_meV_per_atom": 99, "magnetic_order": "none"}, "notes_on_the_results": {"notes": ["The plasma frequency is 3.97 eV at 9° from the normal to the ab plane, 3.83 at 9° from a and 3.48 along b, with a root mean square of 3.76. On their own k-mesh, these sums have 0.32 states per eV and atom at the Fermi level.", "The resistivity times λ is 17.4 × 10⁻¹⁶ Ω m² at 13° from the normal to the ab plane, 19.3 at 13° from a and 24.2 along b, with a harmonic mean of 19.9."]}, "run_times": {"this_property": ["r²SCAN single point with band energies, 5 runs (12 atoms, 200 k-points): from 18 s (bands at 110 k-points) to 48 s (bands at 788 k-points) on 16 vCPUs (Intel Xeon), summing to 2.6 min.", "BoltzTraP2, band interpolation and Boltzmann transport, 3 runs (12 atoms, 5 bands): from 4 s (110 irreducible k-points) to 5 s (788 irreducible k-points) on 4 vCPUs (AMD EPYC), summing to 13 s.", "Together these used 43 vCPU-minutes."]}}